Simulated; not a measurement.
{"material": "amorphous SrTiO₃ on GaN", "family": "amorphous insulators on GaN and silicon carbide", "design": {"channel": "GaN", "host": "Ti", "guest": "Sr", "share": 0.5, "nitrogen": 0}, "what": "one cell of amorphous SrTiO₃", "formula": "Sr21Ti21O63", "method": "Quenched from the melt with the learned potential PET-MAD, which also gave the vibrations, and relaxed with its cell in r²SCAN (our DFT code). The gap with vibrations is from one snapshot, so its difference from the gap at rest is noisy. A gap is at Γ. It passes over one filled level for every 20 anions, and up to as many empty ones that are spread over fewer than ten atoms. The optical permittivity is from r²SCAN in VASP.", "check_against_measurements": {"summary": "Barriers for holes were compared with 18 photoemission values from three groups, mostly of simple oxides on GaN. A change of insulator within one group's values was 0.63 eV off, against 1.03 eV for predicting no change, but among the metal oxides alone it was hardly better than predicting no change. Barriers for electrons failed the same check (1.6 eV off, no better than no change), and oxynitrides, the interface's own dipole and the other properties are unchecked.", "properties": {"barrier for holes": {"bar": "missed, with an error in a change of 0.63 eV, where 0.5 was allowed and predicting no change gives 1.03", "least_change_taken_as_resolved": "0.65 eV"}}, "failed": {"barrier for electrons": "an error in a change of 1.63 eV, against a bar of 0.50 and 1.60 for predicting no change"}}, "known_limit": "Against 12 measured cases on GaN and SiC, ten of this method's conduction edges were within about 0.8 eV, as often high as low. MgO's was about 3 eV too low, and that of an oxide of Al and Ti 1.5 eV too high. So a change in the barrier for electrons between insulators was no better than predicting none.", "caveats": ["By our own rule, a cell is partly crystallised if its cations' strongest Bragg peak is over half a perfect crystal's. Glassy ones have 0.15 to 0.4 of it, and some lie between.", "The hybrid's gaps of these glasses can miss those of real films by about 2 eV either way. Silica's is 9.9 eV against a measured 8.9 (Afanas'ev and Stesmans, 2000), and MgO's barriers on GaN are 2.3 eV for holes and 0.1 for electrons, against a measured 1.2 and 2.8 (Supardan and colleagues, 2019)."], "quench_ps": 13.8, "partly_crystallised": false, "density_g_cm3": 3.882, "optical_permittivity_zz": 3.524, "gap_ev": {"r2scan": 3.399, "hse06": 4.624, "dielectric_dependent_pbe0": 5.723, "dielectric_dependent_pbe0_with_vibrations": 5.755}, "cations": {"Sr": {"anions_around": 6.714, "median_bond_angstrom": 2.563}, "Ti": {"anions_around": 4.857, "median_bond_angstrom": 1.881}}, "largest_force_left_ev_angstrom": 0.039, "structure_from_learned_potential": {"lattice_angstrom": [[11.853, 0.0, 0.0], [0.0, 11.853, 0.0], [0.0, 0.0, 11.853]], "sites_fractional": [["Sr", 0.5466, 0.7989, 0.9155], ["O", 0.7799, 0.3578, 0.6144], ["O", 0.7241, 0.2948, 0.3163], ["Sr", 0.3152, 0.8344, 0.634], ["Ti", 0.9319, 0.1121, 0.8586], ["O", 0.4124, 0.0422, 0.5954], ["O", 0.0234, 0.083, 0.153], ["Ti", 0.1325, 0.2957, 0.4653], ["O", 0.3348, 0.6003, 0.3844], ["O", 0.8856, 0.0576, 0.6976], ["O", 0.1172, 0.1587, 0.3962], ["O", 0.6496, 0.6021, 0.6703], ["O", 0.3431, 0.7646, 0.0089], ["O", 0.6949, 0.6688, 0.007], ["Ti", 0.8131, 0.9135, 0.7099], ["Sr", 0.0831, 0.3427, 0.7433], ["Ti", 0.5365, 0.5318, 0.7426], ["O", 0.0952, 0.4599, 0.9267], ["Sr", 0.3503, 0.2694, 0.9542], ["Ti", 0.9052, 0.4133, 0.5277], ["O", 0.9472, 0.9463, 0.8756], ["Sr", 0.2127, 0.0046, 0.2352], ["Sr", 0.8224, 0.9653, 0.0992], ["Ti", 0.8079, 0.2059, 0.6466], ["O", 0.3722, 0.0649, 0.0793], ["O", 0.2729, 0.6325, 0.6655], ["O", 0.1992, 0.9996, 0.6977], ["Ti", 0.5859, 0.3354, 0.2014], ["O", 0.169, 0.4451, 0.5649], ["O", 0.2788, 0.4271, 0.7817], ["O", 0.9994, 0.3863, 0.3914], ["O", 0.4154, 0.8897, 0.7971], ["Sr", 0.3481, 0.2536, 0.259], ["Sr", 0.8056, 0.5188, 0.7709], ["O", 0.184, 0.6517, 0.1644], ["Ti", 0.291, 0.1136, 0.6723], ["O", 0.1327, 0.8519, 0.4919], ["O", 0.4549, 0.4626, 0.6233], ["O", 0.092, 0.7977, 0.9998], ["Ti", 0.326, 0.7249, 0.1522], ["Sr", 0.5496, 0.5272, 0.0196], ["O", 0.347, 0.1414, 0.8071], ["Sr", 0.9338, 0.1785, 0.3217], ["Sr", 0.5562, 0.8391, 0.2676], ["Ti", 0.4692, 0.0755, 0.4539], ["Ti", 0.0025, 0.8054, 0.8491], ["O", 0.7526, 0.8291, 0.3433], ["Sr", 0.1481, 0.5413, 0.3483], ["O", 0.7992, 0.4961, 0.4457], ["O", 0.9796, 0.325, 0.117], ["Ti", 0.6734, 0.1582, 0.3606], ["Ti", 0.8408, 0.6494, 0.0189], ["Sr", 0.7451, 0.6875, 0.5004], ["Sr", 0.7163, 0.2796, 0.9209], ["O", 0.9726, 0.5794, 0.1249], ["O", 0.4634, 0.3537, 0.1073], ["O", 0.7681, 0.1405, 0.488], ["O", 0.7685, 0.0571, 0.2836], ["O", 0.9317, 0.9582, 0.4212], ["O", 0.5949, 0.9972, 0.4052], ["O", 0.8453, 0.1279, 0.9768], ["O", 0.4608, 0.6415, 0.1794], ["O", 0.3447, 0.8448, 0.2351], ["O", 0.9144, 0.6778, 0.8882], ["O", 0.5672, 0.1727, 0.2117], ["O", 0.1356, 0.7806, 0.7844], ["O", 0.7496, 0.8961, 0.5682], ["O", 0.0718, 0.8414, 0.2429], ["Ti", 0.0656, 0.1976, 0.0673], ["O", 0.5685, 0.6648, 0.3961], ["O", 0.2294, 0.3578, 0.3705], ["Ti", 0.0505, 0.737, 0.1284], ["Ti", 0.7709, 0.9521, 0.4198], ["O", 0.614, 0.4378, 0.8353], ["O", 0.5549, 0.1551, 0.9581], ["Ti", 0.9899, 0.4546, 0.0279], ["O", 0.8895, 0.7703, 0.1042], ["O", 0.2019, 0.2201, 0.6038], ["O", 0.4644, 0.6141, 0.8493], ["O", 0.6824, 0.1842, 0.7177], ["O", 0.8509, 0.4799, 0.97], ["O", 0.5237, 0.4288, 0.3147], ["O", 0.0724, 0.1627, 0.9098], ["Sr", 0.0713, 0.6712, 0.6126], ["Sr", 0.6146, 0.3992, 0.5035], ["O", 0.6877, 0.4034, 0.1172], ["O", 0.5975, 0.9431, 0.0864], ["Ti", 0.4677, 0.5793, 0.3271], ["O", 0.8905, 0.2514, 0.7899], ["Sr", 0.2504, 0.6246, 0.8772], ["O", 0.7009, 0.9073, 0.8055], ["Sr", 0.5427, 0.0492, 0.7716], ["Sr", 0.8432, 0.4552, 0.2569], ["Ti", 0.2972, 0.4843, 0.6432], ["Sr", 0.2644, 0.9489, 0.9074], ["O", 0.3603, 0.0718, 0.3564], ["O", 0.9822, 0.6886, 0.4215], ["O", 0.5363, 0.2121, 0.4415], ["O", 0.9731, 0.2633, 0.5644], ["Sr", 0.0518, 0.0502, 0.5655], ["O", 0.2059, 0.2278, 0.1047], ["O", 0.9183, 0.7969, 0.7041], ["Ti", 0.5227, 0.0779, 0.0841], ["Ti", 0.0231, 0.83, 0.3926], ["O", 0.9564, 0.5044, 0.6374]]}, "structure_after_r2scan": {"lattice_angstrom": [[11.777, 0.146, -0.268], [0.146, 11.764, -0.229], [-0.268, -0.229, 11.907]], "sites_fractional": [["Sr", 0.5465, 0.8029, 0.9134], ["O", 0.7774, 0.3535, 0.6166], ["O", 0.7232, 0.2946, 0.3207], ["Sr", 0.3113, 0.8479, 0.6379], ["Ti", 0.9439, 0.103, 0.8562], ["O", 0.4134, 0.0571, 0.5989], ["O", 0.0037, 0.063, 0.1637], ["Ti", 0.1305, 0.3015, 0.4627], ["O", 0.3195, 0.609, 0.2895], ["O", 0.892, 0.0477, 0.6959], ["O", 0.1135, 0.1571, 0.4013], ["O", 0.6354, 0.6014, 0.6602], ["O", 0.358, 0.77, 0.0079], ["O", 0.7222, 0.6545, 0.9689], ["Ti", 0.8149, 0.9051, 0.7205], ["Sr", 0.0763, 0.3469, 0.7495], ["Ti", 0.5333, 0.5299, 0.7384], ["O", 0.1119, 0.3815, 0.9683], ["Sr", 0.3026, 0.2752, 0.9736], ["Ti", 0.8999, 0.4108, 0.5387], ["O", 0.916, 0.9375, 0.8712], ["Sr", 0.1925, 0.0019, 0.2546], ["Sr", 0.8208, 0.965, 0.0886], ["Ti", 0.8094, 0.1997, 0.6467], ["O", 0.3867, 0.0865, 0.0494], ["O", 0.274, 0.6446, 0.6606], ["O", 0.1996, 0.0229, 0.6971], ["Ti", 0.586, 0.3393, 0.1941], ["O", 0.1619, 0.4684, 0.5486], ["O", 0.2513, 0.4527, 0.7815], ["O", 0.9911, 0.3838, 0.3977], ["O", 0.4138, 0.9037, 0.8024], ["Sr", 0.3524, 0.2482, 0.261], ["Sr", 0.8028, 0.5527, 0.775], ["O", 0.1871, 0.6521, 0.0957], ["Ti", 0.2933, 0.1347, 0.6741], ["O", 0.1271, 0.8473, 0.4991], ["O", 0.4422, 0.4536, 0.6262], ["O", 0.0849, 0.8493, 0.0109], ["Ti", 0.3306, 0.7216, 0.145], ["Sr", 0.5587, 0.528, 0.0091], ["O", 0.3514, 0.1755, 0.8073], ["Sr", 0.9251, 0.1799, 0.3213], ["Sr", 0.5471, 0.8543, 0.2623], ["Ti", 0.471, 0.0811, 0.4597], ["Ti", 0.0037, 0.8045, 0.8614], ["O", 0.7414, 0.8225, 0.3451], ["Sr", 0.1367, 0.5391, 0.3341], ["O", 0.7919, 0.5006, 0.4589], ["O", 0.9658, 0.306, 0.1358], ["Ti", 0.6705, 0.1592, 0.36], ["Ti", 0.8615, 0.6325, 0.0247], ["Sr", 0.7238, 0.693, 0.5024], ["Sr", 0.7371, 0.288, 0.917], ["O", 0.9791, 0.5581, 0.1426], ["O", 0.4604, 0.3591, 0.101], ["O", 0.7731, 0.1355, 0.4882], ["O", 0.7579, 0.0521, 0.2821], ["O", 0.9331, 0.9518, 0.4062], ["O", 0.5961, 0.9991, 0.4145], ["O", 0.875, 0.1366, 0.9835], ["O", 0.4902, 0.6573, 0.1664], ["O", 0.3353, 0.8476, 0.2256], ["O", 0.9743, 0.664, 0.9262], ["O", 0.5629, 0.1777, 0.2133], ["O", 0.1316, 0.7958, 0.79], ["O", 0.7713, 0.8909, 0.5661], ["O", 0.0885, 0.8098, 0.2512], ["Ti", 0.0464, 0.1707, 0.0756], ["O", 0.5389, 0.6782, 0.401], ["O", 0.2234, 0.355, 0.3648], ["Ti", 0.0592, 0.7439, 0.11], ["Ti", 0.7721, 0.9485, 0.4199], ["O", 0.6247, 0.4436, 0.8277], ["O", 0.6015, 0.1499, 0.9668], ["Ti", 0.9963, 0.4257, 0.0476], ["O", 0.8923, 0.7617, 0.1104], ["O", 0.2096, 0.2461, 0.6033], ["O", 0.4647, 0.6156, 0.8453], ["O", 0.6881, 0.18, 0.7185], ["O", 0.8719, 0.4654, 0.9605], ["O", 0.5296, 0.4376, 0.3091], ["O", 0.0874, 0.1237, 0.9201], ["Sr", 0.0643, 0.6676, 0.615], ["Sr", 0.6088, 0.4072, 0.5046], ["O", 0.6906, 0.4066, 0.1181], ["O", 0.5998, 0.9408, 0.0847], ["Ti", 0.4691, 0.5876, 0.3012], ["O", 0.9033, 0.2415, 0.7909], ["Sr", 0.2573, 0.6418, 0.8774], ["O", 0.6896, 0.9055, 0.7922], ["Sr", 0.5411, 0.0623, 0.7816], ["Sr", 0.8381, 0.462, 0.2714], ["Ti", 0.2859, 0.4925, 0.6436], ["Sr", 0.2624, 0.9648, 0.915], ["O", 0.3648, 0.0673, 0.3539], ["O", 0.9789, 0.6794, 0.4224], ["O", 0.5321, 0.2184, 0.4393], ["O", 0.974, 0.264, 0.5695], ["Sr", 0.0463, 0.0518, 0.561], ["O", 0.1882, 0.1885, 0.1312], ["O", 0.8987, 0.7642, 0.7309], ["Ti", 0.5363, 0.0844, 0.0772], ["Ti", 0.022, 0.8176, 0.3908], ["O", 0.9555, 0.4998, 0.6545]]}, "run_times": ["r²SCAN and HSE06 on the channel's crystal in our DFT code (4 atoms): 11 s on 16 vCPUs (Intel Xeon).", "melt, quench and vibrations of the glass with PET-MAD, 6 runs (105 atoms): 3,037 to 3,179 s each on 4 vCPUs (AMD EPYC).", "r²SCAN relaxation of the glass in our DFT code, 6 runs (105 atoms): 158 to 1,038 s each on 16 vCPUs (AMD EPYC, Intel Xeon).", "levels of the glass in our DFT code, once with HSE06 and twice with dielectric-dependent PBE0, 6 runs (105 atoms): 430 to 1,844 s each on 16 vCPUs (AMD EPYC, Intel Xeon).", "melt and quench of the insulator on the channel with PET-MAD, 10 runs (287 atoms): 1,172 to 1,411 s each on 16 vCPUs (AMD EPYC).", "r²SCAN relaxation of the stack in our DFT code, 10 runs (377 atoms): 558 to 1,565 s each on 16 vCPUs (Intel Xeon)."]}